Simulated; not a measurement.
{"formula": "Ni2Te3Se", "space_group": "C2/m", "property": "one free layer's structure and bands, and the energy to peel it off the crystal", "method": {"name": "r²SCAN+rVV10", "program": "dft", "known_error": "In our tests its exfoliation energies lay within the wide scatter of measurements for three crystals and 35% under the one measurement for a fourth, and of gapless layers only graphene has been compared, whose work function it put 0.3 eV too low."}, "notes": ["Energies are for each Å² that the layer has in the crystal.", "The layer's values leave out spin–orbit coupling.", "The shortest contact between the crystal's layers is Te–Te.", "The layer was relaxed with about 14 Å of vacuum between its images, keeping its symmetry, and wasn't tested for distortions or unstable vibrations. Its cell is converged to about 0.3% by its stress, with any steps made between relaxations in fixed cells.", "The space group and the ground state are the bulk crystal's, as are the sizes of the errors in the later notes, though their warnings about the method hold for the layer too."], "values": {"exfoliation_energy_meV_per_Å2": 33.3, "exfoliation_energy_meV_per_atom": 137, "layer_band_gap_eV": 0.0, "layer_states_at_fermi_level_per_eV_per_atom": 0.47, "layer_work_function_eV": 4.7, "layer_magnetic_order": "none", "layer_thickness_between_outermost_nuclei_Å": 3.18, "layer_strain_when_freed_percent": {"least": -3.9, "greatest": -3.8}, "layer_spacing_in_the_crystal_Å": 5.23, "shortest_contact_between_layers_Å": 3.37}, "structure": {"free_layer": {"layer_group_in_its_standard_setting": "p2_1/m11", "cell": {"a": 3.633, "b": 12.577, "gamma": 90.0}, "columns": ["element", "x", "y", "height_Å"], "atoms": [["Ni", 0.75, 0.6288, -0.086], ["Ni", 0.25, 0.871, -0.072], ["Ni", 0.75, 0.129, 0.072], ["Ni", 0.25, 0.3712, 0.086], ["Te", 0.25, 0.7067, -1.588], ["Te", 0.75, 0.9624, -1.403], ["Te", 0.75, 0.4554, -1.369], ["Te", 0.25, 0.5446, 1.369], ["Te", 0.25, 0.0376, 1.403], ["Te", 0.75, 0.2933, 1.588], ["Se", 0.25, 0.2093, -1.13], ["Se", 0.75, 0.7907, 1.13]], "relaxed_in": "r²SCAN+rVV10"}, "bulk_crystal": {"cell": {"a": 12.313, "b": 3.779, "c": 12.366, "beta": 116.05}, "sites": [["Ni", "4i", 0.1198, 0, 0.3705], ["Ni", "4i", 0.3767, 0, 0.1285], ["Te", "4i", 0.1104, 0, 0.7282], ["Te", "4i", 0.1439, 0, 0.0184], ["Te", "4i", 0.3521, 0, 0.4784], ["Se", "4i", 0.4051, 0, 0.7639]], "relaxed_in": "r²SCAN+rVV10", "starting_structure": "a calculated one from the Alexandria database"}}, "ground_state": {"method": "r²SCAN+rVV10", "program": "dft", "energy_above_hull_meV_per_atom": 11, "magnetic_order": "none"}, "run_times": {"this_property": ["r²SCAN+rVV10 single point, 15 runs (12 atoms): from 11 s (75 k-points, cell with vacuum) to 99 s (975 k-points) on 16 vCPUs, summing to 13 min.", "r²SCAN+rVV10 relaxation in a fixed cell, 8 runs (12 atoms, 75 k-points, cell with vacuum): from 17 s (5 steps) to 25 s (6 steps) on 16 vCPUs, summing to 2.7 min.", "r²SCAN+rVV10 single point with band energies (12 atoms, 75 k-points, bands at 111 k-points, cell with vacuum): 25 s on 16 vCPUs (AMD EPYC).", "Together these used 4.2 vCPU-hours."]}}